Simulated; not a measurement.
{"formula": "SrEuCu2Se2F2", "space_group": "P4mm", "property": "magnetic ground state among collinear orders", "method": {"name": "r²SCAN", "program": "dft", "known_error": "On compounds whose moments are Eu's in our tests, it told rightly whether a magnet has a net moment or is an antiferromagnet in 40 of 65, gave a net moment to 25 of the 51 antiferromagnets, and gave moments to all 6 that have no magnetic order. Its competing phases and elements may have used any of our builds. Put on one zero, their energies agreed within 0.13 meV per atom in nine of ten, but about one magnetic run in fifty ended in another state."}, "notes": ["The moments are spins alone, and a site's is that within a sphere whose radius is about 0.4 of its atom's shortest bond.", "r²SCAN can make the volume of a compound of divalent Eu 5% too small.", "r²SCAN puts europium's filled 4f states too high, so the real gap may be much wider than r²SCAN's."], "caution": "Some of these results are doubtful; see the notes after them.", "structure": {"cell": {"a": 4.034, "c": 8.814}, "sites": [["Sr", "1a", 0, 0, 0], ["Eu", "1b", 0.5, 0.5, 0.327], ["Cu", "2c", 0.5, 0, 0.6571], ["Se", "1a", 0, 0, 0.4879], ["Se", "1b", 0.5, 0.5, 0.8276], ["F", "2c", 0.5, 0, 0.1618]], "relaxed_in": "r²SCAN", "starting_structure": "a calculated one from the Open Quantum Materials Database"}, "values": {"magnetic_order": "ferromagnetic", "kind_of_order_is_decided_in_this_method": false, "net_moment_μB_per_formula_unit": 7.0, "magnetisation_T": 0.57, "site_moments_μB": {"Eu": 6.74}, "list_of_orders": [{"order": "parallel spins", "energy_meV_per_magnetic_atom": 0}, {"order": "spins opposed in none of the Eu–Eu pairs at 4.03 Å and all at 8.81 Å", "energy_meV_per_magnetic_atom": 0.1}, {"order": "spins opposed in all of the Eu–Eu pairs at 4.03 Å and none at 8.81 Å", "energy_meV_per_magnetic_atom": 0.7}, {"order": "spins opposed in all of the Eu–Eu pairs at 4.03 Å and all at 8.81 Å", "energy_meV_per_magnetic_atom": 0.7}]}, "ground_state": {"method": "r²SCAN", "program": "dft", "energy_above_hull_meV_per_atom": 21}, "notes_on_the_results": {"notes": ["By their coarse meshes of k-points, the list's energies can be several meV off.", "The magnetic order is undecided, since the lowest states are too close to rank with confidence. One of them has opposed spins and no net moment, and the values are for another.", "This is the lowest state found from six collinear starts. The list's distances and energies, per Eu, are from rougher runs with fewer k-points, on the structure relaxed from parallel spins. With the full k-points, and relaxed only where that promised a gain, the best other state lies 0.1 meV per Eu higher. The gap depends on the order: in r²SCAN and on the same k-points, another state, with opposed spins and no net moment, has a gap that is 0.08 eV wider. The list leaves out further states, from +1.6 up."]}}